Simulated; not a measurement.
{"formula": "C8H5F", "space_group": "P2_1", "property": "effective masses", "method": {"name": "r²SCAN+rVV10 without spin–orbit coupling or phonons, as the bare bands' conductivity masses, averaged over each edge's carriers at 300 K", "program": "The DFT code and BoltzTraP2 26.3.1"}, "notes": ["A carrier's mass is the harmonic mean over directions.", "The distance to the next band is the least at one k-point, among the states within 0.1 eV of the edge.", "Coordinates of k are in the reciprocal axes of the conventional cell.", "The remaining notes are on the crystal's structure and ground state.", "In a crystal of molecules, the gap in r²SCAN+rVV10 was typically 35 to 45% narrower than by G₀W₀ in our tests."], "values": {"electron_mass_mₑ": 5.3, "electron_masses_by_direction_mₑ": {"at 4° from the normal to the bc plane": 2.9, "along b": 8.7, "at 4° from c": 9.7}, "electron_density_of_states_mass_mₑ": 6.7, "effective_density_of_conduction_states_at_300_K_per_cm3": 4.3e+20, "conduction_bottom_at": "near k = (0.5, 0.32, 0)", "distance_to_the_next_conduction_band_eV": 0.0, "hole_mass_mₑ": 4.2, "hole_masses_by_direction_mₑ": {"at 3° from the normal to the bc plane": 2.1, "along b": 5.7, "at 3° from c": 17}, "hole_density_of_states_mass_mₑ": 6.6, "effective_density_of_valence_states_at_300_K_per_cm3": 4.2e+20, "valence_top_at": "near k = (0, 0.39, 0)", "distance_to_the_next_valence_band_eV": 0.0}, "structure": {"cell": {"a": 3.766, "b": 5.793, "c": 13.428, "beta": 97.89}, "sites": [["C", "2a", 0.0417, 0, 0.1897], ["C", "2a", 0.0591, 0.0548, 0.2921], ["C", "2a", 0.0772, 0.7662, 0.6794], ["C", "2a", 0.1101, 0.6593, 0.8798], ["C", "2a", 0.2179, 0.8972, 0.3661], ["C", "2a", 0.2299, 0.9203, 0.752], ["C", "2a", 0.2484, 0.8685, 0.8536], ["C", "2a", 0.3547, 0.7622, 0.4284], ["H", "2a", 0.0617, 0.8086, 0.6004], ["H", "2a", 0.1464, 0.8387, 0.1651], ["H", "2a", 0.3358, 0.0825, 0.7287], ["H", "2a", 0.3664, 0.9856, 0.9117], ["H", "2a", 0.4743, 0.6393, 0.4822], ["F", "2a", 0.1235, 0.6082, 0.9785]], "relaxed_in": "r²SCAN+rVV10", "starting_structure": "a measured one from the Crystallography Open Database"}, "ground_state": {"method": "r²SCAN+rVV10", "program": "dft", "energy_above_hull_meV_per_atom": 353, "magnetic_order": "none"}, "notes_on_the_results": {"notes": ["The remaining notes are on the crystal's structure and ground state.", "Its volume ends 5% smaller than in the measured structure from which it began. The calculation leaves out thermal and zero-point expansion."], "on_the_method": {"known_error": "We have no test on crystals of molecules or on bands as narrow as its electrons' and holes', whose masses depend strongly on the functional, and whose real carriers often hop as small polarons."}}, "run_times": {"this_property": ["r²SCAN+rVV10 single point with band energies, 5 runs (28 atoms, 32 k-points): from 9 s (bands at 134 k-points) to 44 s (bands at 320 k-points) on 16 vCPUs, summing to 2.0 min.", "r²SCAN+rVV10 single point with band energies (28 atoms, 32 k-points, bands at 2 k-points): 18 s on 4 vCPUs (Intel Xeon).", "BoltzTraP2, band interpolation and Boltzmann transport (28 atoms, 4 bands, 431 irreducible k-points): 4 s on 4 vCPUs (Intel Xeon).", "Together these used 34 vCPU-minutes."]}}